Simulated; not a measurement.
{"formula": "ZnNiPuO6", "space_group": "C2/c", "property": "relaxed structure and formation energy", "method": {"name": "r²SCAN+U (U = 2.4 eV on Ni and 1 eV on Pu)", "program": "dft", "known_error": "On 18 oxides and halides of Np and Pu in our tests, each left out of the fit of its elements' energies, it missed measured formation enthalpies by 0.04 eV per atom on average, but, partly against estimated enthalpies, it put some halides 0.05 to 0.27 too low."}, "notes": ["A learned potential took the relaxation's first steps, and DFT finished it. No distortion of lower symmetry was looked for, except any that an order of spins or orbitals brings, so the crystal may be unstable against one.", "The values with spin–orbit coupling rest on a further run, with no atom moved and the spins started along c. All the others leave it out.", "The hull is built from a list of measured and predicted phases of these elements, in the same method. Most of those were relaxed by a learned potential and then loosely by DFT, which in a few left the potential's cell as it was.", "The energies of the metals with a U, and of O₂, F₂ and Cl₂, each have a shift that is fitted to measured formation enthalpies.", "The density takes Pu's mass number as 244.", "A label such as O1 counts that element's sites, in the structure's order.", "The formation energy is relative to hcp Zn, Ni's fitted energy, Pu's fitted energy and O₂'s fitted energy.", "Our list of phases has no other structure of this formula, so none was compared.", "The moments on plutonium are the spins alone, without the orbital moment, which opposes the spin and is usually as large or larger. The real moments on plutonium, and their order, may be quite different, or they may vanish.", "Plutonium has no stable isotope, so this crystal is radioactive.", "The formation energy isn't corrected for spin–orbit coupling.", "In our tests on oxides, the gap in r²SCAN with a U missed measured ones by 0.5 eV on average, and was about as often too wide as too narrow.", "r²SCAN+U can choose the wrong magnetic order, or give one to a crystal that really has none."], "caution": "Some of these results are doubtful; see the notes after them.", "values": {"formation_energy_eV_per_atom": -1.653, "energy_above_hull_meV_per_atom": 217, "band_gap_eV": 0.94, "gap_is_direct": false, "least_direct_gap_eV": 1.01, "density_g_per_cm3": 7.62, "volume_Å3_per_atom": 11.23, "magnetic_order": "antiferromagnetic", "kind_of_order_is_decided_in_this_method": true, "net_moment_μB_per_formula_unit": 0.0, "band_gap_with_spin_orbit_eV": 0.84, "dimensions_of_bonding": 3, "is_polar": false, "nearest_neighbours_Å": {"Ni–O": 1.87, "Pu–O": 1.94, "Zn–O": 2.05}, "neighbours": {"Zn": "6 O (2 at 2.05, 2 at 2.08 and 2 at 2.21 Å) [ZnO₆ octahedron, angles 87 to 93°]", "Ni": "6 O (2 at 1.87, 2 at 1.92 and 2 at 2.11 Å) [NiO₆ octahedron, uneven bonds, angles 85 to 95°]", "Pu": "6 O (2 at 1.94, 2 at 1.98 and 2 at 2.09 Å) [PuO₆ octahedron, angles 82 to 94°]", "O1": "1 Ni at 1.92 Å, 1 Pu at 1.98 Å and 1 Zn at 2.21 Å", "O2": "1 Ni at 1.87 Å, 1 Zn at 2.05 Å and 1 Pu at 2.09 Å", "O3": "1 Pu at 1.94 Å, 1 Zn at 2.08 Å and 1 Ni at 2.11 Å"}, "shortest_distances_of_other_pairs_Å": {"Ni–Pu": 2.9, "Zn–Ni": 3.56, "Zn–Pu": 3.66}, "lowest_mixture_of_other_formulas": [{"formula": "ZnNi2O4", "space_group": "I4_1/a", "share_of_atoms": 0.389, "formation_energy_eV_per_atom": -1.222, "structure_is_from": "the Materials Project"}, {"formula": "PuO2", "space_group": "Fm-3m", "share_of_atoms": 0.333, "formation_energy_eV_per_atom": -3.613, "structure_is_from": "the Materials Project"}, {"formula": "O2", "share_of_atoms": 0.167}, {"formula": "ZnO", "space_group": "P6_3mc", "share_of_atoms": 0.111, "formation_energy_eV_per_atom": -1.71, "structure_is_from": "the Materials Project"}], "energy_above_that_mixture_meV_per_atom": 217}, "structure": {"cell": {"a": 5.245, "b": 8.515, "c": 9.056, "beta": 90.85}, "sites": [["Zn", "4a", 0, 0, 0], ["Ni", "4e", 0, 0.3221, 0.25], ["Pu", "4e", 0, 0.6626, 0.25], ["O", "8f", 0.1434, 0.4874, 0.3684], ["O", "8f", 0.1579, 0.167, 0.3656], ["O", "8f", 0.1593, 0.176, 0.8716]], "relaxed_in": "r²SCAN+U (U = 2.4 eV on Ni and 1 eV on Pu)", "before_relaxation": {"source": "a calculated one from the Alexandria database", "space_group": "P-31c", "cell": {"a": 5.196, "c": 9.082}, "sites": [["Zn", "2b", 0, 0, 0], ["Ni", "2c", "1/3", "2/3", 0.25], ["Pu", "2d", "2/3", "1/3", 0.25], ["O", "12i", 0.0099, 0.3459, 0.6313]]}}, "notes_on_the_results": {"notes": ["The crystal's relaxation began in space group P-31c with 18 atoms in the primitive cell, and didn't keep that symmetry.", "Through its 6 O, Zn shares corners with 6 Ni and 6 Pu. Through its 6 O, Ni shares edges with 3 Pu, and corners with 6 Zn. Through its 6 O, Pu shares edges with 3 Ni, and corners with 6 Zn.", "The starting structure's symmetry leaves electrons in a partly filled degenerate level, so strains that split it were tried too, and led to this state.", "Occupations of the d and f shells' natural orbitals, out of 1 for each spin, with U = 2.4 eV on Ni and 1 eV on Pu: Ni, majority 0.99 × 4, 0.62 and minority 0.99 × 2, 0.98, 0.38, 0.24; Pu, majority 0.99, 0.55, 0.53, 0.47, 0.22 × 2, 0.20 and minority 0.40, 0.39, 0.29, 0.23, 0.19 × 2, 0.01. These 5f orbitals are found without spin–orbit coupling, which would mix them, so the real states are combinations of them.", "The electrons with a U may settle in several states, and this is the lowest that a search found in this cell.", "The band gap is indirect, from the zone-boundary point k = (0.5, 0.5, 0) to Γ. The least direct gap lies at a point near k = (0.33, 0, −0.34). Here k is in the reciprocal axes of the conventional cell."]}, "run_times": {"relaxation_and_ground_state": ["The learned potential PET-OMat, first guess at the structure, which DFT may not use (18 atoms): 11 s on 4 vCPUs (Intel Xeon).", "r²SCAN+U single point, 16 runs (18 atoms): from 36 s to 2.3 min (both of those: 48 k-points, spin-polarised) on 4 vCPUs (Intel Xeon), summing to 18 min.", "r²SCAN+U single point, 63 runs (spin-polarised): from 9 s (18 atoms, 196 k-points, light settings) to 3.9 min (36 atoms, 128 k-points) on 16 vCPUs, summing to 56 min.", "r²SCAN+U search for the lowest filling of the orbitals, 4 runs (18 atoms, spin-polarised, light settings): from 45 s (12 k-points) to 2.2 min (18 k-points) on 4 vCPUs (Intel Xeon), summing to 5.0 min.", "r²SCAN+U relaxation, 13 runs: from 67 s (18 atoms, 256 k-points, 6 steps) to 33 min (36 atoms, 100 k-points, spin-polarised, 19 steps) on 16 vCPUs (Intel Xeon), summing to 2.0 h.", "r²SCAN+U single point with band energies, 4 runs (18 atoms, spin-polarised): from 31 s (60 k-points, bands at 13 k-points) to 3.3 min (180 k-points, bands at 205 k-points) on 16 vCPUs (Intel Xeon), summing to 6.7 min.", "r²SCAN+U+SOC single point with band energies (18 atoms, 60 k-points, bands at 13 k-points): 5.8 min on 16 vCPUs (Intel Xeon).", "Together these used 52 vCPU-hours."]}}